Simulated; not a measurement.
{"formula": "CaSb2", "space_group": "Cmcm", "property": "relaxed structure and formation energy", "method": {"name": "r²SCAN+rVV10", "program": "dft"}, "notes": ["A learned potential took the relaxation's first steps, and DFT finished it. No distortion of lower symmetry was looked for, except any that an order of spins or orbitals brings, so the crystal may be unstable against one.", "The values with spin–orbit coupling rest on a further run, with no atom moved. All the others leave it out.", "The hull is built from a list of measured and predicted phases of these elements, in the same method. Most of those were relaxed by a learned potential and then loosely by DFT, which in a few left the potential's cell as it was.", "The states at the Fermi level are averaged over about 0.1 eV.", "A label such as Sb1 counts that element's sites, in the structure's order.", "The formation energy is relative to fcc Ca and rhombohedral Sb."], "structure": {"cell": {"a": 4.602, "b": 17.273, "c": 4.241}, "sites": [["Ca", "4c", 0, 0.1066, 0.25], ["Sb", "4c", 0, 0.4412, 0.25], ["Sb", "4c", 0, 0.7437, 0.25]], "relaxed_in": "r²SCAN+rVV10", "before_relaxation": {"source": "a calculated one from the Alexandria database", "space_group": "Cmcm", "cell": {"a": 4.677, "b": 17.014, "c": 4.316}, "sites": [["Ca", "4c", 0, 0.1044, 0.25], ["Sb", "4c", 0, 0.4386, 0.25], ["Sb", "4c", 0, 0.7439, 0.25]]}}, "values": {"formation_energy_eV_per_atom": -0.731, "energy_above_hull_meV_per_atom": 0, "cohesive_energy_eV_per_atom": 3.33, "band_gap_eV": 0.0, "states_at_fermi_level_per_eV_per_atom": 0.22, "unenhanced_sommerfeld_coefficient_mJ_per_K2_per_mol_of_atoms": 0.53, "density_g_per_cm3": 5.59, "volume_Å3_per_atom": 28.1, "magnetic_order": "none", "formation_energy_with_spin_orbit_eV_per_atom": -0.732, "band_gap_with_spin_orbit_eV": 0.0, "states_at_fermi_level_with_spin_orbit_per_eV_per_atom": 0.22, "dimensions_of_bonding": 3, "is_polar": false, "nearest_neighbours_Å": {"Sb–Sb": 2.94, "Ca–Sb": 3.24}, "neighbours": {"Ca": "10 Sb at 3.24 to 3.67 Å", "Sb1": "2 Sb at 2.94 Å (93° apart) and 6 Ca (4 at 3.24 and 2 at 3.67 Å)", "Sb2": "4 Sb at 3.14 Å and 4 Ca (2 at 3.30 and 2 at 3.34 Å)"}, "lowest_mixture_of_other_formulas": [{"formula": "Ca2Sb3", "space_group": "Pnna", "share_of_atoms": 0.833, "formation_energy_eV_per_atom": -0.874, "structure_is_by_analogy": true}, {"formula": "Sb", "share_of_atoms": 0.167}], "energy_above_that_mixture_meV_per_atom": -2}, "measured": ["Measured on CaSb2 (P21/m): Sommerfeld coefficient 0.593 mJ/(K² mol of atoms) (from 0.55 to 4 K, by heat capacity, on a single crystal).", "Measured on CaSb2 (P21/m): band gap 0 eV (a metal, no gap)."], "notes_on_the_results": {"notes": ["Another structure of this formula, in space group P2_1/m, lies 1 meV per atom below the crystal, which counts as a tie, and has nearly the same volume.", "The relaxed crystal is itself among the listed phases, one built by analogy.", "No moments survive from a start with parallel spins.", "Its electrons could fill whole bands, but these overlap the next by at least 0.98 eV."], "on_the_method": {"known_error": "On compounds with a large volume per atom in our tests, it missed measured formation enthalpies by 0.06 eV per atom and volumes by 1.7% on average. Its competing phases and elements may have used any of our builds. Put on one zero, their energies agreed within 0.13 meV per atom in nine of ten, but about one magnetic run in fifty ended in another state."}}, "run_times": {"relaxation_and_ground_state": ["The learned potential PET-MAD, first guess at the structure, which DFT may not use (6 atoms): 11 s on 4 vCPUs (AMD EPYC).", "r²SCAN+rVV10 single point, 4 runs (6 atoms): from 8 s (196 k-points, light settings) to 19 s (512 k-points) on 4 vCPUs (AMD EPYC), summing to 51 s.", "r²SCAN+rVV10 relaxation (6 atoms, 280 k-points, 6 steps): 10 s on 16 vCPUs (AMD EPYC).", "r²SCAN+rVV10 single point with band energies (6 atoms, 270 k-points, bands at 238 k-points): 9 s on 16 vCPUs (AMD EPYC).", "r²SCAN+rVV10 single point with density of states (6 atoms, 140 k-points, 1,120-point k-mesh for the density of states): 9 s on 16 vCPUs (AMD EPYC).", "r²SCAN+rVV10+SOC single point with density of states (6 atoms, 140 k-points, 1,120-point k-mesh for the density of states): 22 s on 16 vCPUs (AMD EPYC).", "Together these used 17 vCPU-minutes."]}}